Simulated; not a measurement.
{"formula": "HfZrGa6", "space_group": "P4/mmm", "property": "electric field gradients and quadrupole couplings", "method": {"name": "r²SCAN", "program": "dft", "known_error": "In our tests on 74 crystals, 83 quadrupole couplings of various elements lay typically 10% from the measured ones, and within 25% four times in five, though small ones can be far off."}, "notes": ["The gradients are for atoms at rest. Vzz is the tensor's principal value of largest size. A coupling is the size of eQVzz/h, for the isotope's tabulated quadrupole moment Q (Stone, IAEA, INDC(NDS)-0833, 2021). A site's number counts its element's sites in the structure's order.", "Spin–orbit coupling is left out, which can move the gradients at and beside Hf. In our tests it moved some heavy elements' by next to nothing, and Bi's in Bi₂Se₃ by over half."], "caution": "Some of these results are doubtful; see the notes after them.", "structure": {"cell": {"a": 4.067, "c": 8.217}, "sites": [["Hf", "1a", 0, 0, 0], ["Zr", "1b", 0, 0, 0.5], ["Ga", "1c", 0.5, 0.5, 0], ["Ga", "1d", 0.5, 0.5, 0.5], ["Ga", "4i", 0, 0.5, 0.2478]], "relaxed_in": "r²SCAN", "starting_structure": "a calculated one from the Alexandria database"}, "values": {"sites": {"Hf": {"Vzz_1e21_V_per_m2": null}, "Zr": {"Vzz_1e21_V_per_m2": 0.82, "asymmetry": 0.0, "isotope": "91Zr", "quadrupole_coupling_size_MHz": 3.48, "highest_NQR_line_MHz": 1.05}, "Ga1": {"Vzz_1e21_V_per_m2": 7.95, "asymmetry": 0.0, "Vzz_axis": "along c", "isotope": "69Ga", "quadrupole_coupling_size_MHz": 32.9, "highest_NQR_line_MHz": 16.4}, "Ga2": {"Vzz_1e21_V_per_m2": 7.89, "asymmetry": 0.0, "Vzz_axis": "along c", "isotope": "69Ga", "quadrupole_coupling_size_MHz": 32.6, "highest_NQR_line_MHz": 16.3}, "Ga3": {"Vzz_1e21_V_per_m2": 7.66, "asymmetry": 0.0, "Vzz_axis": "at right angles to c", "isotope": "69Ga", "quadrupole_coupling_size_MHz": 31.7, "highest_NQR_line_MHz": 15.8}}}, "ground_state": {"method": "r²SCAN", "program": "dft", "energy_above_hull_meV_per_atom": 47, "magnetic_order": "none"}, "notes_on_the_results": {"notes": ["In 10²¹ V/m², Vzz comes out as −0.12 (asymmetry 0.00) at Hf. That isn't given as a value, since it changes much with the k-points.", "By Löwdin's projections, Ga1's p orbital along the axis of Vzz holds 0.58 electrons, and the two across it 0.75 each on average; Ga2's p orbital along the axis of Vzz holds 0.59 electrons, and the two across it 0.75 each on average; Ga3's p orbital along the axis of Vzz holds 0.59 electrons, and the two across it 0.75 each on average. These counts move charge from anions to cations, so they compare only between sites with like neighbours, and to about 0.03 electron. In our tests an imbalance of under 0.2 electron followed the gradient poorly.", "At Zr, a coarser mesh of k-points may change the gradient by up to a quarter, or by 0.04 × 10²¹ V/m² where it is small."]}, "run_times": {"this_property": ["r²SCAN single point with electric field gradients (8 atoms, 2,744 k-points): 13 s on 16 vCPUs (AMD EPYC).", "r²SCAN single point with electric field gradients (8 atoms, 1,352 k-points): 35 s on 4 vCPUs (AMD EPYC).", "r²SCAN single point (8 atoms, 648 k-points): 21 s on 4 vCPUs (AMD EPYC).", "Together these used 7.2 vCPU-minutes."]}}